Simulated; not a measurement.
{"property": "capture of carriers at a defect's level", "host": "wurtzite GaN", "formula": "GaN", "space_group": "P6_3mc", "defect": "B on a site of Ga next to Fe on a site of Ga", "symbol": "B_Ga–Fe_Ga", "level": "(+1/0)", "series": ["Capture at the levels of B_Ga–Fe_Ga in wurtzite GaN", "Capture at the (+1/0) level of B_Ga in wurtzite GaN, alone and with a neighbouring defect", "Capture at the (+1/0) level of Fe_Ga in wurtzite GaN, alone and with a neighbouring defect"], "method": "Every value is calculated by DFT, and not measured, in our plane-wave PAW DFT code. Each is under its method's name: the screened hybrid HSE06; DD-r²SCAN, which is r²SCAN with a share of 1/ε∞ = 0.184 of unscreened exact exchange; the middle-range hybrid HISS; or plain r²SCAN, whose gap is too narrow. The cell has 156 sites, on r²SCAN's lattice, with one mean-value k-point and smooth cutoffs centred on 480 eV (HSE06 and HISS) and 510 eV (DD-r²SCAN and r²SCAN). Each charge's start came from a search of many sites, shapes and spins in r²SCAN and HSE06, on an earlier build. HSE06 relaxed those starts. To find two states that a downhill path joins, one charge's structure is then given the other charge and relaxed. Each method relaxed both states at those spins, and followed each along the line through the minima, with closed shells kept unpolarised. Lower electronic states were searched for at both minima's structures, and not at the other points. The points take a looser SCF tolerance than the default, which moved a test's energy by under 0.2 meV. Where the carrier leaves its orbital on the defect, the difference of the two curves is extended as a straight line. Levels have Kumagai and Oba's correction (Phys. Rev. B 89, 195205), and count from that method's own band edges. The ions beyond the cell are added, as a second vibration that a point charge displaces, to the relaxation energies, Huang–Rhys factors, light, barriers and cross-sections. Cross-sections follow Alkauskas, Yan and Van de Walle (Phys. Rev. B 90, 075202), on each method's anharmonic curves. All take HSE06's electron–phonon coupling with the bands within 26 meV of the edge, uncorrected for the cell's charge, and a point charge's Sommerfeld factor at HSE06's harmonic mean mass. That analysis is by our own code. There is no spin–orbit coupling, dispersion term, vibrational entropy or narrowing of the gap by vibrations.", "lab_check": {"result": "This kind missed most of the marks that were set before it was compared with measurements. Only its levels passed. The figures are HSE06's, mostly for Si, Ge and GaN, and no gate oxide or silicon nitride was checked.", "levels": "Passed in HSE06 and DD-r²SCAN, and missed in the other two. 55 of 57 were found, and missed by 0.13 eV on average (10% of the gap), and by up to 0.67. DD-r²SCAN's missed by 0.13, HISS's by 0.18 and r²SCAN's by 0.28. Differences within a host missed by 0.14 eV, which is 90% of their mean size, though those over 0.2 eV had the right sign in 93% of pairs. The only three in oxides (Ga₂O₃ and ZnO) were all about 0.4 eV too shallow (34 to 71% of their depth). HSE06's gaps of GaN and AlN are 8% too narrow, and the other hybrids' 5 to 16% too wide. Oxides' gaps may be further off.", "relaxation_energies": "Missed. 20 were too large by 0.17 eV on average (53% of the measured mean), as an offset and not a factor, and the other hybrids' were larger still. In GaN about 0.07 eV of that comes from how the measured ones are defined. Changes within a host were good to 28%, and those over 0.1 eV had the right sign in 96% of pairs. Ten phonon energies were 37% too low, largely as they leave out the ions beyond the cell.", "light": "Missed. All 16 energies were too low, by 0.45 eV on average (17%; DD-r²SCAN's missed by 12% and HISS's by 11%) and by up to 1.3 in ZnO, though changes over 0.2 eV within a host all had the right sign. Ten widths in GaN were within 11% on average, but their order was unreliable.", "cross_sections": "Missed badly. 30 of 44 got a value. The 16 that release under three times their relaxation energy were off by a median factor of 10, and by up to 10⁵. The other 14 were off by a median factor of about 6,000, and by up to 10¹⁰ or more, nearly all too low, as were all 7 at attractive centres.", "barriers": "Missed. The cross-sections' own had a value for only 11, which missed by 0.02 eV on average, or as much as their size. Of the 16 classical barriers on the curves, 8 were under 0.1 eV, and the rest were 0.12 to 2.3 eV. So a high barrier or a small cross-section here doesn't show that the real capture is slow."}, "known_error": "A random sample, of 69 levels of 25 defects, was repeated in HSE06 in a cell about twice as large, at one k-point. In gaps over 2 eV the levels moved by 0.3% of the gap on average, the relaxation energies by 1.5% of their mean and the barriers by 5% of theirs. In narrower gaps those were 1.3%, 7% and 27%, the last mostly in a few cases. Cross-sections typically moved under twofold, but at worst by over 10⁵ (in Ge). By the later, fuller set of those repeats, about one in nine distances between the minima, and one in seven Huang–Rhys factors, moved by 10% or more. Searching 26 crossings in all coordinates changed their barriers by about 20% of their mean, and lowered 5 by over 0.1 eV. In a small cell, VASP's HSE06 repeated 172 sums of the two relaxation energies to 0.3% of their mean in the wider gaps, and to 0.5% in the narrower. In one more it ended in another electronic state, and was 55% higher. A barrier that rests on an extended curve is rough. Searching 61 defects again, with three times the random moves, found a lower state at 7 of their 183 stable charges (4%).", "definitions": "Q is the mass-weighted distance along the straight line from the higher charge's minimum (x = 0) to the lower's (x = 1). A charge's relaxation energy is its energy at the other's structure above its own minimum. Its phonon energy is from the cell's curvature along Q about that minimum, and its Huang–Rhys factor counts the phonons in its relaxation. A barrier on the curves is the least classical energy at which the two states meet, with the carrier at its band's edge. Tunnelling or a crossing off the line can make a real activation energy far lower, and a repulsive centre's field adds to it. Marcus's is (released − λ)²/4λ, for the mean relaxation energy λ, where the two are within twofold. A capture is inverted if it releases more than the final charge's relaxation energy. Light's energies are vertical ones, between the level and that band's edge. They're given where they lie in the gap and both charges keep the carrier on the defect, and don't show that it glows. A width is at half height, for a Gaussian. It takes one vibration along the line for all those in the cell, and so is narrower than they would give wherever soft and stiff ones both take part. A cross-section is for direct capture by many phonons alone, into one final structure, and is the coefficient over √(3kT/m), with the density-of-states mass. It leaves out capture through excited or hydrogen-like states, other vibrations, Auger capture and light, so a real one can be far larger. The carrier is taken to be in its band, though many oxides trap holes by themselves. A host's atom between the sites, with an empty site beside it, has sometimes just swung aside by about 1 Å, with its bonds whole. A small v is a vacancy.", "notes_with_values_in_HSE06_unless_they_name_another_method": ["Some of these results are doubtful; see the notes after them."], "band_gap_eV": {"HSE06": 3.21, "DD-r²SCAN": 3.69, "HISS": 4.06, "r²SCAN": 2.36}, "level_above_valence_band_eV": {"HSE06": 0.25, "DD-r²SCAN": 0.57, "HISS": 0.71, "r²SCAN": 0.06}, "distance_between_the_minima_u½Å": {"HSE06": 3.91, "DD-r²SCAN": 3.98, "HISS": 4.14, "r²SCAN": 3.73}, "longest_move_of_an_atom_Å": {"HSE06": 0.56, "DD-r²SCAN": 0.56, "HISS": 0.59, "r²SCAN": 0.54}, "part_of_each_relaxation_energy_from_ions_beyond_the_cell_eV": 0.14, "states": [{"charge": 1, "net_spin_μB": 4, "structure_in_HSE06": "One B lies 0.51 Å from a 4-fold site of Ga, with 3 N at 1.53 Å. One Fe lies on a 4-fold site of Ga, with 4 N at 1.86 to 1.96 Å. Those two atoms are 3.64 Å apart.", "relaxation_is_a_rough_one_from_an_extended_curve_in": "HSE06, DD-r²SCAN, HISS and r²SCAN", "relaxation_energy_eV": {"HSE06": 0.83, "DD-r²SCAN": 1.01, "HISS": 1.44, "r²SCAN": 0.55}, "phonon_energy_meV": {"HSE06": 34, "DD-r²SCAN": 36, "HISS": 38, "r²SCAN": 31}, "Huang_Rhys_factor": {"HSE06": 22.0, "DD-r²SCAN": 25.0, "HISS": 36.0, "r²SCAN": 15.0}}, {"charge": 0, "net_spin_μB": 5, "structure_in_HSE06": "One B lies on a 4-fold site of Ga, with 4 N at 1.64 to 1.68 Å. One Fe lies on a 4-fold site of Ga, with 4 N at 1.95 to 2.02 Å. Those two atoms are 3.12 Å apart.", "relaxation_energy_eV": {"HSE06": 1.13, "DD-r²SCAN": 1.09, "HISS": 1.14, "r²SCAN": 1.08}, "phonon_energy_meV": {"HSE06": 60, "DD-r²SCAN": 58, "HISS": 59, "r²SCAN": 58}, "Huang_Rhys_factor": {"HSE06": 18.0, "DD-r²SCAN": 18.0, "HISS": 18.0, "r²SCAN": 18.0}}], "electron_capture": {"reaction": "B_Ga–Fe_Ga(+1) + e⁻ → B_Ga–Fe_Ga(0)", "centre": "attractive", "energy_released_eV": {"HSE06": 2.96, "DD-r²SCAN": 3.12, "HISS": 3.35, "r²SCAN": 2.3}, "barrier_on_the_curves_eV": {"HSE06": "over 2.5", "DD-r²SCAN": "over 2.5", "HISS": "not found, as the level stops moving"}, "Marcus's_barrier_eV": {"HSE06": 1.0, "DD-r²SCAN": 1.02, "HISS": 0.82, "r²SCAN": 0.68}, "emitted_light_eV": {"HSE06": 1.83, "DD-r²SCAN": 2.03, "HISS": 2.21, "r²SCAN": 1.22}, "its_width_at_0_K_eV": {"HSE06": 0.33, "DD-r²SCAN": 0.33, "HISS": 0.33, "r²SCAN": 0.34}, "doubts_on_the_cross_section": "An attractive centre often captures much faster through its hydrogen-like states.", "direct_multiphonon_cross_section_at_300_K_cm²": {"HSE06": "under 1e-24", "DD-r²SCAN": "under 1e-24", "r²SCAN": 1.1e-23}, "in_HSE06": {"coupling_eV_per_u½Å": 0.0066, "coupling_taken_at": "B_Ga–Fe_Ga(+1)", "Sommerfeld_factor_at_300_K": 7.4}}, "hole_capture": {"reaction": "B_Ga–Fe_Ga(0) + h⁺ → B_Ga–Fe_Ga(+1)", "centre": "neutral", "energy_released_eV": {"HSE06": 0.25, "DD-r²SCAN": 0.57, "HISS": 0.71, "r²SCAN": 0.06}, "barrier_rests_on_an_extended_curve_in": "HSE06, DD-r²SCAN, HISS and r²SCAN", "Marcus's_barrier_eV": {"HSE06": 0.14, "DD-r²SCAN": 0.05, "HISS": 0.07, "r²SCAN": 0.17}, "absorbed_light_that_frees_the_carrier_eV": {"HSE06": 1.38, "DD-r²SCAN": 1.67, "HISS": 1.85, "r²SCAN": 1.15}, "direct_multiphonon_cross_section_at_300_K_cm²": {"HSE06": 1.8e-17, "DD-r²SCAN": 2.2e-15, "HISS": 3e-17, "r²SCAN": 4.5e-17}, "its_range_among_the_hybrids_in_decades": 2.1, "in_HSE06": {"coupling_eV_per_u½Å": 0.061, "coupling_taken_at": "B_Ga–Fe_Ga(+1)", "Sommerfeld_factor_at_300_K": 1.0, "coefficient_at_300_K_cm³_per_s": 1.8e-10, "cross_section_cm²": {"150 K": 9.4e-21, "450 K": 2.5e-16}, "its_activation_energy_near_300_K_eV": 0.2}}, "agreement_between_methods": {"the_level_lies": {"in the gap's lower half": "HSE06, DD-r²SCAN, HISS and r²SCAN"}, "the_lower_barrier_on_the_curves_is": {"the hole's": "HSE06, DD-r²SCAN and r²SCAN"}, "the_electron's_capture_is": {"inverted": "HSE06, DD-r²SCAN, HISS and r²SCAN"}, "the_hole's_capture_is": {"not inverted": "HSE06, DD-r²SCAN, HISS and r²SCAN"}, "range_of_λ_among_the_hybrids_as_percent_of_its_mean": 28}, "atoms_in_HSE06": {"orbital_that_takes_the_carrier": "By Löwdin's projections at x = 0.4 and one k-point, which can make like atoms differ, it has 47% on N4 (mostly p), 12% on N5 (mostly p) and 9% on Fe1 (mostly d), and 3% on the half of the atoms that is furthest from the defect.", "bonds_and_near_distances_that_change_most_Å_from_+1_to_0": ["N4–B1 2.705 → 1.643", "N4–Fe1 1.858 → 2.021", "N3–B1 1.532 → 1.680", "N1–B1 1.527 → 1.668", "N2–B1 1.528 → 1.657", "N3–Ga1 2.072 → 1.986"], "columns": "atom | place at x = 0, in Å from the defect's middle | move to x = 1, in Å | moments at x = 0 and 1, in μB | Bader charges likewise", "nearest_atoms": ["B1 | -1.81 -0.13 0.10 | 0.40 0.26 -0.18 | 0.00 0.01 | 2.22 2.17", "Fe1 | 1.81 0.13 -0.10 | -0.10 -0.02 0.02 | 3.85 4.05 | 1.61 1.61", "N1 | -1.47 -1.45 -0.58 | 0.07 0.00 -0.05 | -0.01 0.00 | -1.87 -1.78", "N2 | -2.78 0.84 -0.58 | 0.01 0.06 -0.04 | -0.01 0.01 | -1.87 -1.78", "N3 | -1.49 0.06 1.59 | 0.09 0.06 0.02 | -0.01 0.00 | -1.87 -1.77", "N4 | 0.41 1.14 -0.79 | -0.48 -0.23 0.16 | -0.41 0.15 | -1.27 -1.78", "N5 | 3.39 1.05 -0.72 | -0.04 -0.01 0.01 | 0.08 0.15 | -1.61 -1.68", "N6 | 1.78 -1.72 -0.72 | 0.01 -0.01 0.00 | 0.16 0.17 | -1.66 -1.67", "N7 | 1.78 0.11 1.86 | 0.00 0.00 0.02 | 0.16 0.16 | -1.66 -1.67", "Ga1 | 0.16 1.01 2.40 | 0.00 0.00 0.04 | 0.02 0.02 | 1.69 1.68", "Ga2 | 0.23 1.06 -2.73 | -0.09 -0.05 0.12 | 0.00 0.01 | 1.70 1.67"]}, "curves_in_HSE06": {"columns": "x | Q in u½Å | the cell's energy in eV above its own minimum, of B_Ga–Fe_Ga(+1) | of B_Ga–Fe_Ga(0). Brackets mark a point that the curve leaves out, as one charge's electrons are changing their state there or before it, and a dash one that wasn't obtained.", "points": ["-1.00 | -3.91 | 2.594 | 4.212", "-0.74 | -2.88 | 1.400 | 2.924", "-0.49 | -1.92 | 0.609 | 2.017", "-0.28 | -1.08 | 0.185 | 1.449", "0.00 | 0.00 | 0.000 | 0.987", "0.20 | 0.78 | 0.080 | 0.770", "0.40 | 1.56 | 0.261 | 0.584", "0.60 | 2.35 | 0.415 | 0.375", "0.80 | 3.13 | (0.435) | 0.141", "1.00 | 3.91 | (0.375) | 0.000", "1.22 | 4.79 | (0.860) | 0.466", "1.25 | 4.88 | (1.000) | 0.606", "1.42 | 5.55 | (3.081) | 2.692"]}, "host_crystal": {"primitive_cell_Å": ["3.1839 0.0000 0.0000", "-1.5920 2.7574 0.0000", "0.0000 0.0000 5.1846"], "supercell_matrix": [[3, -1, 1], [-2, -3, 2], [1, -2, -2]], "nearest_image_Å": 12.6, "means_over_directions_in_r²SCAN": {"optical_permittivity": 5.43, "static_permittivity": 9.95, "mean_longitudinal_optical_phonon_meV": 91}, "masses_of_one_band_and_valley_in_HSE06": {"electron": {"density_of_states": 0.2, "harmonic_mean": 0.2}, "hole": {"density_of_states": 1.4, "harmonic_mean": 0.51}}}, "notes_on_the_results": {"notes_with_values_in_HSE06_unless_they_name_another_method": ["B_Ga–Fe_Ga(+1) has opposed moments, and may be a broken-symmetry stand-in for its true spin state.", "In HSE06 and DD-r²SCAN the bound on the electron's barrier holds only on this straight line. Two parabolas with the mean relaxation energy would cross at under half that height, so a bent path may be far lower.", "In HISS the level stops moving along the line before it reaches the conduction band. An excited state, which an extended curve may follow, or other motions could still take it there, so this doesn't show that electrons are captured slowly.", "In HISS the carrier changes its orbital on the defect between the minima. The curves keep to one orbital, so barriers beyond that change are less sure."]}, "run_times": ["HSE06 relaxation and search for lower electronic states in our DFT code, 3 runs (156 atoms): 28 to 43 s each on one H100.", "HSE06 in our DFT code: both charges' relaxations, the points of both curves, and the searches for lower electronic states (156 atoms): 270 s on one H100.", "HSE06 relaxation of the perfect supercell, and band edges in the primitive cell, in our DFT code (156 atoms): 19 s on one H200.", "HSE06 electron–phonon couplings with the band edges in our DFT code (156 atoms): 94 s on one H100.", "DD-r²SCAN in our DFT code: both charges' relaxations, the points of both curves, and the searches for lower electronic states (156 atoms): 303 s on one H100.", "DD-r²SCAN relaxation of the perfect supercell, and band edges in the primitive cell, in our DFT code (156 atoms): 17 s on one H200.", "HISS in our DFT code: both charges' relaxations, the points of both curves, and the searches for lower electronic states (156 atoms): 420 s on one H100.", "HISS relaxation of the perfect supercell, and band edges in the primitive cell, in our DFT code (156 atoms): 28 s on one H200.", "r²SCAN in our DFT code: both charges' relaxations, the points of both curves, and the searches for lower electronic states (156 atoms): 1,409 s on 32 vCPUs (AMD EPYC 9755).", "r²SCAN relaxation of the perfect supercell, and band edges in the primitive cell, in our DFT code (156 atoms): 12 s on one H200."]}